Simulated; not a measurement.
{"material": "amorphous Sr₀.₅Ta₀.₅O₁.₀₇N₀.₄₆ on 4H-SiC", "family": "amorphous insulators on GaN and silicon carbide", "design": {"channel": "4H-SiC", "host": "Ta", "guest": "Sr", "share": 0.5, "nitrogen": 0.3}, "what": "one periodic stack of amorphous Sr₀.₅Ta₀.₅O₁.₀₇N₀.₄₆ and 4H-SiC(0001), with two interfaces", "formula": "Sr19Ta19C120H24N21O47Si120", "method": "Quenched from the melt with the learned potential PET-MAD, and partly relaxed in r²SCAN with the channel's inner planes held. The barriers use this stack's line-up, HSE06 edges for the channel, and dielectric-dependent PBE0 edges for the vibrating glass. The channel is two mirrored halves, whose backs are capped with hydrogen and face each other across a gap.", "check_against_measurements": {"summary": "Barriers for holes were compared with 18 photoemission values from three groups, mostly of simple oxides on GaN. A change of insulator within one group's values was 0.63 eV off, against 1.03 eV for predicting no change, but among the metal oxides alone it was hardly better than predicting no change. Barriers for electrons failed the same check (1.6 eV off, no better than no change), and oxynitrides, the interface's own dipole and the other properties are unchecked.", "properties": {"barrier for holes": {"bar": "missed, with an error in a change of 0.63 eV, where 0.5 was allowed and predicting no change gives 1.03", "least_change_taken_as_resolved": "0.65 eV"}}, "failed": {"barrier for electrons": "an error in a change of 1.63 eV, against a bar of 0.50 and 1.60 for predicting no change"}}, "known_limit": "Against 12 measured cases on GaN and SiC, ten of this method's conduction edges were within about 0.8 eV, as often high as low. MgO's was about 3 eV too low, and that of an oxide of Al and Ti 1.5 eV too high. So a change in the barrier for electrons between insulators was no better than predicting none.", "caveats": ["By our own rule, a cell is partly crystallised if its cations' strongest Bragg peak is over half a perfect crystal's. Glassy ones have 0.15 to 0.4 of it, and some lie between.", "The hybrid's gaps of these glasses can miss those of real films by about 2 eV either way. Silica's is 9.9 eV against a measured 8.9 (Afanas'ev and Stesmans, 2000), and MgO's barriers on GaN are 2.3 eV for holes and 0.1 for electrons, against a measured 1.2 and 2.8 (Supardan and colleagues, 2019)."], "quench_ps": 13.8, "partly_crystallised": false, "strongest_bragg_peak_of_the_cations": 0.322, "barriers_ev": {"electrons": 0.178, "holes": 1.367}, "r2scan_gap_at_one_k_point_ev": 1.352, "largest_force_left_ev_angstrom": 0.389, "structure_from_learned_potential": {"lattice_angstrom": [[9.228, 5.328, 0.0], [-9.228, 5.328, 0.0], [0.0, 0.0, 47.195]], "sites_fractional": [["Si", 0.9992, 0.4975, 0.5807], ["Si", 0.1654, 0.8374, 0.5833], ["Si", 0.9861, 0.9909, 0.5812], ["Si", 0.1611, 0.3248, 0.5833], ["Si", 0.3257, 0.6619, 0.5714], ["Si", 0.3469, 0.1696, 0.5834], ["Si", 0.4973, 0.5107, 0.5835], ["Si", 0.6487, 0.8439, 0.579], ["Si", 0.5089, 0.9799, 0.5797], ["Si", 0.6693, 0.3308, 0.5817], ["Si", 0.8238, 0.6649, 0.583], ["Si", 0.8299, 0.164, 0.5801], ["C", 0.1615, 0.6678, 0.5676], ["C", 0.3398, 0.9977, 0.5697], ["C", 0.1669, 0.1604, 0.5701], ["C", 0.3257, 0.4933, 0.5682], ["C", 0.4869, 0.8207, 0.5609], ["C", 0.504, 0.3419, 0.5692], ["C", 0.6614, 0.674, 0.569], ["C", 0.827, 0.9996, 0.5664], ["C", 0.6636, 0.1613, 0.5673], ["C", 0.8326, 0.5006, 0.5682], ["C", 0.995, 0.8292, 0.5683], ["C", 0.9988, 0.33, 0.5675], ["Si", 0.165, 0.6676, 0.5266], ["Si", 0.3347, 0.0001, 0.5284], ["Si", 0.1667, 0.1653, 0.5287], ["Si", 0.3324, 0.4976, 0.5269], ["Si", 0.4989, 0.8325, 0.5234], ["Si", 0.501, 0.3354, 0.5284], ["Si", 0.6662, 0.6681, 0.5282], ["Si", 0.8327, 0.0, 0.527], ["Si", 0.6659, 0.166, 0.5273], ["Si", 0.8329, 0.5002, 0.528], ["Si", 0.999, 0.8325, 0.5282], ["Si", 0.9994, 0.3319, 0.5276], ["C", 0.1667, 0.5, 0.5141], ["C", 0.3333, 0.8333, 0.5141], ["C", 0.1667, 1.0, 0.5141], ["C", 0.3333, 0.3333, 0.5141], ["C", 0.5, 0.6667, 0.5141], ["C", 0.5, 0.1667, 0.5141], ["C", 0.6667, 0.5, 0.5141], ["C", 0.8333, 0.8333, 0.5141], ["C", 0.6667, 1.0, 0.5141], ["C", 0.8333, 0.3333, 0.5141], ["C", 0.0, 0.6667, 0.5141], ["C", 0.0, 0.1667, 0.5141], ["Si", 0.1667, 0.5, 0.474], ["Si", 0.3333, 0.8333, 0.474], ["Si", 0.1667, 1.0, 0.474], ["Si", 0.3333, 0.3333, 0.474], ["Si", 0.5, 0.6667, 0.474], ["Si", 0.5, 0.1667, 0.474], ["Si", 0.6667, 0.5, 0.474], ["Si", 0.8333, 0.8333, 0.474], ["Si", 0.6667, 1.0, 0.474], ["Si", 0.8333, 0.3333, 0.474], ["Si", 0.0, 0.6667, 0.474], ["Si", 0.0, 0.1667, 0.474], ["C", 0.1667, 0.6667, 0.4606], ["C", 0.3333, 0.0, 0.4606], ["C", 0.1667, 0.1667, 0.4606], ["C", 0.3333, 0.5, 0.4606], ["C", 0.5, 0.8333, 0.4606], ["C", 0.5, 0.3333, 0.4606], ["C", 0.6667, 0.6667, 0.4606], ["C", 0.8333, 0.0, 0.4606], ["C", 0.6667, 0.1667, 0.4606], ["C", 0.8333, 0.5, 0.4606], ["C", 0.0, 0.8333, 0.4606], ["C", 0.0, 0.3333, 0.4606], ["Si", 0.1667, 0.6667, 0.4206], ["Si", 0.3333, 0.0, 0.4206], ["Si", 0.1667, 0.1667, 0.4206], ["Si", 0.3333, 0.5, 0.4206], ["Si", 0.5, 0.8333, 0.4206], ["Si", 0.5, 0.3333, 0.4206], ["Si", 0.6667, 0.6667, 0.4206], ["Si", 0.8333, 0.0, 0.4206], ["Si", 0.6667, 0.1667, 0.4206], ["Si", 0.8333, 0.5, 0.4206], ["Si", 0.0, 0.8333, 0.4206], ["Si", 0.0, 0.3333, 0.4206], ["C", 1.0, 0.5, 0.4074], ["C", 0.1667, 0.8333, 0.4074], ["C", 0.0, 0.0, 0.4074], ["C", 0.1667, 0.3333, 0.4074], ["C", 0.3333, 0.6667, 0.4074], ["C", 0.3333, 0.1667, 0.4074], ["C", 0.5, 0.5, 0.4074], ["C", 0.6667, 0.8333, 0.4074], ["C", 0.5, 1.0, 0.4074], ["C", 0.6667, 0.3333, 0.4074], ["C", 0.8333, 0.6667, 0.4074], ["C", 0.8333, 0.1667, 0.4074], ["Si", 1.0, 0.5, 0.3673], ["Si", 0.1667, 0.8333, 0.3673], ["Si", 0.0, 0.0, 0.3673], ["Si", 0.1667, 0.3333, 0.3673], ["Si", 0.3333, 0.6667, 0.3673], ["Si", 0.3333, 0.1667, 0.3673], ["Si", 0.5, 0.5, 0.3673], ["Si", 0.6667, 0.8333, 0.3673], ["Si", 0.5, 1.0, 0.3673], ["Si", 0.6667, 0.3333, 0.3673], ["Si", 0.8333, 0.6667, 0.3673], ["Si", 0.8333, 0.1667, 0.3673], ["C", 0.1667, 0.6667, 0.3539], ["C", 0.3333, 0.0, 0.3539], ["C", 0.1667, 0.1667, 0.3539], ["C", 0.3333, 0.5, 0.3539], ["C", 0.5, 0.8333, 0.3539], ["C", 0.5, 0.3333, 0.3539], ["C", 0.6667, 0.6667, 0.3539], ["C", 0.8333, 0.0, 0.3539], ["C", 0.6667, 0.1667, 0.3539], ["C", 0.8333, 0.5, 0.3539], ["C", 0.0, 0.8333, 0.3539], ["C", 0.0, 0.3333, 0.3539], ["H", 0.1667, 0.6667, 0.3312], ["H", 0.3333, 0.0, 0.3312], ["H", 0.1667, 0.1667, 0.3312], ["H", 0.3333, 0.5, 0.3312], ["H", 0.5, 0.8333, 0.3312], ["H", 0.5, 0.3333, 0.3312], ["H", 0.6667, 0.6667, 0.3312], ["H", 0.8333, 0.0, 0.3312], ["H", 0.6667, 0.1667, 0.3312], ["H", 0.8333, 0.5, 0.3312], ["H", 0.0, 0.8333, 0.3312], ["H", 0.0, 0.3333, 0.3312], ["Si", 0.0, 0.5024, 0.0108], ["Si", 0.1642, 0.8416, 0.9992], ["Si", 0.0058, 0.0125, 0.9989], ["Si", 0.1746, 0.3388, 0.0002], ["Si", 0.3298, 0.668, 0.9973], ["Si", 0.3423, 0.1757, 0.9972], ["Si", 0.5012, 0.5054, 0.9972], ["Si", 0.6651, 0.8338, 0.997], ["Si", 0.5042, 0.0038, 0.9998], ["Si", 0.674, 0.3363, 0.9992], ["Si", 0.8347, 0.6695, 0.9988], ["Si", 0.8311, 0.1685, 0.0022], ["C", 0.1667, 0.672, 0.0133], ["C", 0.3363, 0.0042, 0.0122], ["C", 0.1734, 0.1729, 0.0131], ["C", 0.3354, 0.5057, 0.0128], ["C", 0.499, 0.8335, 0.0119], ["C", 0.5066, 0.3403, 0.0122], ["C", 0.6682, 0.6706, 0.0119], ["C", 0.8329, 0.002, 0.0127], ["C", 0.6676, 0.1687, 0.0144], ["C", 0.8344, 0.5043, 0.0149], ["C", 0.9987, 0.8401, 0.0128], ["C", 0.002, 0.3341, 0.0138], ["Si", 0.1682, 0.6691, 0.0541], ["Si", 0.3339, 0.0014, 0.0525], ["Si", 0.1688, 0.1676, 0.0529], ["Si", 0.3348, 0.5012, 0.0527], ["Si", 0.5001, 0.8327, 0.0524], ["Si", 0.5007, 0.3344, 0.0523], ["Si", 0.6667, 0.6677, 0.0523], ["Si", 0.8324, 0.9989, 0.0529], ["Si", 0.6658, 0.1663, 0.0538], ["Si", 0.832, 0.501, 0.0546], ["Si", 0.9995, 0.8353, 0.0528], ["Si", 0.0004, 0.3322, 0.0546], ["C", 0.1667, 0.5, 0.0666], ["C", 0.3333, 0.8333, 0.0666], ["C", 0.1667, 1.0, 0.0666], ["C", 0.3333, 0.3333, 0.0666], ["C", 0.5, 0.6667, 0.0666], ["C", 0.5, 0.1667, 0.0666], ["C", 0.6667, 0.5, 0.0666], ["C", 0.8333, 0.8333, 0.0666], ["C", 0.6667, 1.0, 0.0666], ["C", 0.8333, 0.3333, 0.0666], ["C", 0.0, 0.6667, 0.0666], ["C", 0.0, 0.1667, 0.0666], ["Si", 0.1667, 0.5, 0.1067], ["Si", 0.3333, 0.8333, 0.1067], ["Si", 0.1667, 1.0, 0.1067], ["Si", 0.3333, 0.3333, 0.1067], ["Si", 0.5, 0.6667, 0.1067], ["Si", 0.5, 0.1667, 0.1067], ["Si", 0.6667, 0.5, 0.1067], ["Si", 0.8333, 0.8333, 0.1067], ["Si", 0.6667, 1.0, 0.1067], ["Si", 0.8333, 0.3333, 0.1067], ["Si", 0.0, 0.6667, 0.1067], ["Si", 0.0, 0.1667, 0.1067], ["C", 0.1667, 0.6667, 0.1201], ["C", 0.3333, 0.0, 0.1201], ["C", 0.1667, 0.1667, 0.1201], ["C", 0.3333, 0.5, 0.1201], ["C", 0.5, 0.8333, 0.1201], ["C", 0.5, 0.3333, 0.1201], ["C", 0.6667, 0.6667, 0.1201], ["C", 0.8333, 0.0, 0.1201], ["C", 0.6667, 0.1667, 0.1201], ["C", 0.8333, 0.5, 0.1201], ["C", 0.0, 0.8333, 0.1201], ["C", 0.0, 0.3333, 0.1201], ["Si", 0.1667, 0.6667, 0.1601], ["Si", 0.3333, 0.0, 0.1601], ["Si", 0.1667, 0.1667, 0.1601], ["Si", 0.3333, 0.5, 0.1601], ["Si", 0.5, 0.8333, 0.1601], ["Si", 0.5, 0.3333, 0.1601], ["Si", 0.6667, 0.6667, 0.1601], ["Si", 0.8333, 0.0, 0.1601], ["Si", 0.6667, 0.1667, 0.1601], ["Si", 0.8333, 0.5, 0.1601], ["Si", 0.0, 0.8333, 0.1601], ["Si", 0.0, 0.3333, 0.1601], ["C", 1.0, 0.5, 0.1733], ["C", 0.1667, 0.8333, 0.1733], ["C", 0.0, 0.0, 0.1733], ["C", 0.1667, 0.3333, 0.1733], ["C", 0.3333, 0.6667, 0.1733], ["C", 0.3333, 0.1667, 0.1733], ["C", 0.5, 0.5, 0.1733], ["C", 0.6667, 0.8333, 0.1733], ["C", 0.5, 1.0, 0.1733], ["C", 0.6667, 0.3333, 0.1733], ["C", 0.8333, 0.6667, 0.1733], ["C", 0.8333, 0.1667, 0.1733], ["Si", 1.0, 0.5, 0.2134], ["Si", 0.1667, 0.8333, 0.2134], ["Si", 0.0, 0.0, 0.2134], ["Si", 0.1667, 0.3333, 0.2134], ["Si", 0.3333, 0.6667, 0.2134], ["Si", 0.3333, 0.1667, 0.2134], ["Si", 0.5, 0.5, 0.2134], ["Si", 0.6667, 0.8333, 0.2134], ["Si", 0.5, 1.0, 0.2134], ["Si", 0.6667, 0.3333, 0.2134], ["Si", 0.8333, 0.6667, 0.2134], ["Si", 0.8333, 0.1667, 0.2134], ["C", 0.1667, 0.6667, 0.2268], ["C", 0.3333, 0.0, 0.2268], ["C", 0.1667, 0.1667, 0.2268], ["C", 0.3333, 0.5, 0.2268], ["C", 0.5, 0.8333, 0.2268], ["C", 0.5, 0.3333, 0.2268], ["C", 0.6667, 0.6667, 0.2268], ["C", 0.8333, 0.0, 0.2268], ["C", 0.6667, 0.1667, 0.2268], ["C", 0.8333, 0.5, 0.2268], ["C", 0.0, 0.8333, 0.2268], ["C", 0.0, 0.3333, 0.2268], ["H", 0.1667, 0.6667, 0.2494], ["H", 0.3333, 0.0, 0.2494], ["H", 0.1667, 0.1667, 0.2494], ["H", 0.3333, 0.5, 0.2494], ["H", 0.5, 0.8333, 0.2494], ["H", 0.5, 0.3333, 0.2494], ["H", 0.6667, 0.6667, 0.2494], ["H", 0.8333, 0.0, 0.2494], ["H", 0.6667, 0.1667, 0.2494], ["H", 0.8333, 0.5, 0.2494], ["H", 0.0, 0.8333, 0.2494], ["H", 0.0, 0.3333, 0.2494], ["N", 0.324, 0.9561, 0.8664], ["Sr", 0.7364, 0.8396, 0.6414], ["N", 0.4942, 0.5627, 0.7534], ["N", 0.8623, 0.0538, 0.9188], ["O", 0.3778, 0.1822, 0.6174], ["N", 0.1375, 0.8395, 0.8223], ["O", 0.4782, 0.2239, 0.7381], ["Sr", 0.9787, 0.6552, 0.6468], ["N", 0.5824, 0.9079, 0.6084], ["N", 0.0124, 0.3688, 0.9166], ["N", 0.5558, 0.3961, 0.6962], ["O", 0.2494, 0.4599, 0.8122], ["O", 0.6895, 0.2436, 0.6824], ["O", 0.3563, 0.184, 0.9634], ["Sr", 0.577, 0.4111, 0.6442], ["Ta", 0.2121, 0.5276, 0.8468], ["Ta", 0.5478, 0.0909, 0.8783], ["Ta", 0.6762, 0.002, 0.9397], ["Sr", 0.5522, 0.6641, 0.8189], ["O", 0.4719, 0.7025, 0.6918], ["O", 0.1585, 0.3373, 0.9659], ["N", 0.9648, 0.8237, 0.8791], ["Sr", 0.8484, 0.052, 0.867], ["O", 0.9495, 0.9731, 0.6148], ["O", 0.1025, 0.8489, 0.7326], ["Sr", 0.8186, 0.6988, 0.7376], ["O", 0.4976, 0.205, 0.8988], ["Ta", 0.3572, 0.282, 0.7108], ["O", 0.0167, 0.8571, 0.6743], ["O", 0.8377, 0.6506, 0.9651], ["O", 0.7966, 0.6512, 0.6173], ["O", 0.8823, 0.3403, 0.732], ["O", 0.3077, 0.4275, 0.6995], ["O", 0.0661, 0.3292, 0.8565], ["Ta", 0.0197, 0.4921, 0.7067], ["Sr", 0.5723, 0.0886, 0.642], ["O", 0.4631, 0.344, 0.8041], ["O", 0.5465, 0.0645, 0.8357], ["Ta", 0.9443, 0.6715, 0.8136], ["N", 0.7644, 0.5811, 0.8365], ["Sr", 0.043, 0.3704, 0.7775], ["O", 0.6216, 0.0765, 0.7292], ["O", 0.9059, 0.7649, 0.7844], ["N", 0.4048, 0.9898, 0.786], ["Sr", 0.6943, 0.3052, 0.8147], ["Ta", 0.9908, 0.3277, 0.635], ["O", 0.0294, 0.1297, 0.7969], ["Ta", 0.1775, 0.8954, 0.6967], ["Sr", 0.8706, 0.1261, 0.7119], ["O", 0.7837, 0.9032, 0.8248], ["Sr", 0.0304, 0.5907, 0.9464], ["O", 0.8525, 0.5244, 0.7042], ["O", 0.6845, 0.9723, 0.678], ["N", 0.4285, 0.802, 0.7388], ["N", 0.8396, 0.5113, 0.9001], ["Ta", 0.3802, 0.603, 0.7278], ["N", 0.2458, 0.1071, 0.6921], ["O", 0.4846, 0.5377, 0.6177], ["Sr", 0.1583, 0.9914, 0.7732], ["O", 0.3027, 0.6628, 0.9638], ["Ta", 0.1311, 0.7923, 0.8745], ["O", 0.8349, 0.1757, 0.9662], ["O", 0.0098, 0.042, 0.9648], ["Ta", 0.8301, 0.9944, 0.789], ["Ta", 0.4894, 0.3831, 0.7656], ["O", 0.832, 0.1687, 0.6158], ["N", 0.7587, 0.2364, 0.8691], ["O", 0.7129, 0.3442, 0.9666], ["O", 0.5322, 0.0188, 0.9651], ["O", 0.6838, 0.3208, 0.6154], ["Sr", 0.8886, 0.8399, 0.9337], ["N", 0.5611, 0.958, 0.905], ["O", 0.4945, 0.5137, 0.9634], ["O", 0.6028, 0.8515, 0.7844], ["O", 0.858, 0.9549, 0.7505], ["N", 0.1534, 0.3198, 0.6205], ["Ta", 0.5425, 0.9666, 0.7656], ["N", 0.0211, 0.4952, 0.6166], ["Sr", 0.3147, 0.5601, 0.6528], ["Ta", 0.5145, 0.9077, 0.7016], ["O", 0.2834, 0.2672, 0.7508], ["O", 0.6524, 0.6415, 0.8989], ["O", 0.1325, 0.6804, 0.6892], ["O", 0.761, 0.1288, 0.783], ["O", 0.3566, 0.5498, 0.8703], ["Ta", 0.9956, 0.2172, 0.9409], ["N", 0.0706, 0.5906, 0.8593], ["N", 0.0207, 0.3763, 0.6757], ["O", 0.1501, 0.836, 0.9655], ["O", 0.1667, 0.7634, 0.911], ["N", 0.3794, 0.9347, 0.6825], ["Ta", 0.6715, 0.3258, 0.715], ["O", 0.3518, 0.7331, 0.8284], ["N", 0.661, 0.8424, 0.9598], ["O", 0.1625, 0.8407, 0.6172], ["Sr", 0.1588, 0.0765, 0.6418], ["Ta", 0.347, 0.9048, 0.8254], ["Sr", 0.3358, 0.9942, 0.9343], ["O", 0.9453, 0.5089, 0.7991], ["Sr", 0.2276, 0.243, 0.8313], ["O", 0.1729, 0.5204, 0.7349], ["Ta", 0.7931, 0.6331, 0.8769], ["Sr", 0.5941, 0.4023, 0.9338], ["O", 0.6863, 0.4422, 0.7578], ["Ta", 0.9259, 0.4056, 0.8834], ["Sr", 0.4366, 0.6348, 0.9255]]}, "structure_after_r2scan": {"lattice_angstrom": [[9.228, 5.328, 0.0], [-9.228, 5.328, 0.0], [0.0, 0.0, 47.195]], "sites_fractional": [["Si", 0.0021, 0.4962, 0.5826], ["Si", 0.1639, 0.8324, 0.5835], ["Si", 0.9866, 0.9921, 0.5814], ["Si", 0.1664, 0.3251, 0.5823], ["Si", 0.3287, 0.6644, 0.5716], ["Si", 0.3391, 0.1644, 0.5827], ["Si", 0.4999, 0.514, 0.5828], ["Si", 0.6472, 0.8436, 0.5784], ["Si", 0.5053, 0.98, 0.58], ["Si", 0.6657, 0.3324, 0.5839], ["Si", 0.8286, 0.6658, 0.5829], ["Si", 0.8306, 0.1651, 0.5805], ["C", 0.1619, 0.6657, 0.5679], ["C", 0.3368, 0.995, 0.5696], ["C", 0.1652, 0.1591, 0.5689], ["C", 0.3285, 0.4958, 0.5676], ["C", 0.4879, 0.8236, 0.5605], ["C", 0.5011, 0.34, 0.5699], ["C", 0.6649, 0.6752, 0.5687], ["C", 0.8262, 0.0002, 0.5666], ["C", 0.663, 0.1633, 0.5686], ["C", 0.8332, 0.4984, 0.5695], ["C", 0.9968, 0.8304, 0.5684], ["C", 0.0004, 0.3302, 0.5679], ["Si", 0.1651, 0.667, 0.5268], ["Si", 0.3342, 0.9992, 0.5284], ["Si", 0.1661, 0.1647, 0.5284], ["Si", 0.3326, 0.4983, 0.5267], ["Si", 0.499, 0.8327, 0.5232], ["Si", 0.5009, 0.3353, 0.5288], ["Si", 0.6671, 0.6687, 0.528], ["Si", 0.8325, 0.9999, 0.5271], ["Si", 0.6656, 0.1665, 0.528], ["Si", 0.8332, 0.4993, 0.5286], ["Si", 0.9996, 0.8329, 0.5283], ["Si", 0.9995, 0.3321, 0.5278], ["C", 0.1667, 0.5, 0.5141], ["C", 0.3333, 0.8333, 0.5141], ["C", 0.1667, 1.0, 0.5141], ["C", 0.3333, 0.3333, 0.5141], ["C", 0.5, 0.6667, 0.5141], ["C", 0.5, 0.1667, 0.5141], ["C", 0.6667, 0.5, 0.5141], ["C", 0.8333, 0.8333, 0.5141], ["C", 0.6667, 1.0, 0.5141], ["C", 0.8333, 0.3333, 0.5141], ["C", 0.0, 0.6667, 0.5141], ["C", 0.0, 0.1667, 0.5141], ["Si", 0.1667, 0.5, 0.474], ["Si", 0.3333, 0.8333, 0.474], ["Si", 0.1667, 1.0, 0.474], ["Si", 0.3333, 0.3333, 0.474], ["Si", 0.5, 0.6667, 0.474], ["Si", 0.5, 0.1667, 0.474], ["Si", 0.6667, 0.5, 0.474], ["Si", 0.8333, 0.8333, 0.474], ["Si", 0.6667, 1.0, 0.474], ["Si", 0.8333, 0.3333, 0.474], ["Si", 0.0, 0.6667, 0.474], ["Si", 0.0, 0.1667, 0.474], ["C", 0.1667, 0.6667, 0.4606], ["C", 0.3333, 0.0, 0.4606], ["C", 0.1667, 0.1667, 0.4606], ["C", 0.3333, 0.5, 0.4606], ["C", 0.5, 0.8333, 0.4606], ["C", 0.5, 0.3333, 0.4606], ["C", 0.6667, 0.6667, 0.4606], ["C", 0.8333, 0.0, 0.4606], ["C", 0.6667, 0.1667, 0.4606], ["C", 0.8333, 0.5, 0.4606], ["C", 0.0, 0.8333, 0.4606], ["C", 0.0, 0.3333, 0.4606], ["Si", 0.1667, 0.6667, 0.4206], ["Si", 0.3333, 0.0, 0.4206], ["Si", 0.1667, 0.1667, 0.4206], ["Si", 0.3333, 0.5, 0.4206], ["Si", 0.5, 0.8333, 0.4206], ["Si", 0.5, 0.3333, 0.4206], ["Si", 0.6667, 0.6667, 0.4206], ["Si", 0.8333, 0.0, 0.4206], ["Si", 0.6667, 0.1667, 0.4206], ["Si", 0.8333, 0.5, 0.4206], ["Si", 0.0, 0.8333, 0.4206], ["Si", 0.0, 0.3333, 0.4206], ["C", 1.0, 0.5, 0.4074], ["C", 0.1667, 0.8333, 0.4074], ["C", 0.0, 0.0, 0.4074], ["C", 0.1667, 0.3333, 0.4074], ["C", 0.3333, 0.6667, 0.4074], ["C", 0.3333, 0.1667, 0.4074], ["C", 0.5, 0.5, 0.4074], ["C", 0.6667, 0.8333, 0.4074], ["C", 0.5, 1.0, 0.4074], ["C", 0.6667, 0.3333, 0.4074], ["C", 0.8333, 0.6667, 0.4074], ["C", 0.8333, 0.1667, 0.4074], ["Si", 1.0, 0.5, 0.3673], ["Si", 0.1667, 0.8333, 0.3673], ["Si", 0.0, 0.0, 0.3673], ["Si", 0.1667, 0.3333, 0.3673], ["Si", 0.3333, 0.6667, 0.3673], ["Si", 0.3333, 0.1667, 0.3673], ["Si", 0.5, 0.5, 0.3673], ["Si", 0.6667, 0.8333, 0.3673], ["Si", 0.5, 1.0, 0.3673], ["Si", 0.6667, 0.3333, 0.3673], ["Si", 0.8333, 0.6667, 0.3673], ["Si", 0.8333, 0.1667, 0.3673], ["C", 0.1667, 0.6667, 0.3539], ["C", 0.3333, 0.0, 0.3539], ["C", 0.1667, 0.1667, 0.3539], ["C", 0.3333, 0.5, 0.3539], ["C", 0.5, 0.8333, 0.3539], ["C", 0.5, 0.3333, 0.3539], ["C", 0.6667, 0.6667, 0.3539], ["C", 0.8333, 0.0, 0.3539], ["C", 0.6667, 0.1667, 0.3539], ["C", 0.8333, 0.5, 0.3539], ["C", 0.0, 0.8333, 0.3539], ["C", 0.0, 0.3333, 0.3539], ["H", 0.1667, 0.6667, 0.3312], ["H", 0.3333, 0.0, 0.3312], ["H", 0.1667, 0.1667, 0.3312], ["H", 0.3333, 0.5, 0.3312], ["H", 0.5, 0.8333, 0.3312], ["H", 0.5, 0.3333, 0.3312], ["H", 0.6667, 0.6667, 0.3312], ["H", 0.8333, 0.0, 0.3312], ["H", 0.6667, 0.1667, 0.3312], ["H", 0.8333, 0.5, 0.3312], ["H", 0.0, 0.8333, 0.3312], ["H", 0.0, 0.3333, 0.3312], ["Si", 0.9993, 0.5016, 0.01], ["Si", 0.163, 0.8396, 0.999], ["Si", 0.0053, 0.0111, 0.9991], ["Si", 0.1738, 0.3374, 0.0003], ["Si", 0.3295, 0.667, 0.9981], ["Si", 0.3413, 0.174, 0.9973], ["Si", 0.5008, 0.5041, 0.9971], ["Si", 0.6648, 0.8321, 0.9976], ["Si", 0.5046, 0.0024, 0.0003], ["Si", 0.6725, 0.3348, 0.9994], ["Si", 0.8346, 0.6678, 0.9988], ["Si", 0.831, 0.168, 0.0023], ["C", 0.1659, 0.6711, 0.0133], ["C", 0.3357, 0.0024, 0.0119], ["C", 0.1729, 0.1717, 0.0131], ["C", 0.3351, 0.5043, 0.0127], ["C", 0.4989, 0.8324, 0.0123], ["C", 0.5054, 0.3391, 0.0121], ["C", 0.6679, 0.6687, 0.0119], ["C", 0.8328, 0.0015, 0.0126], ["C", 0.6675, 0.1682, 0.0145], ["C", 0.8338, 0.5028, 0.0146], ["C", 0.9985, 0.839, 0.0127], ["C", 0.0019, 0.3339, 0.0136], ["Si", 0.1674, 0.6686, 0.0541], ["Si", 0.3336, 0.0009, 0.0524], ["Si", 0.1689, 0.1675, 0.0528], ["Si", 0.3348, 0.5007, 0.0526], ["Si", 0.5001, 0.8324, 0.0525], ["Si", 0.5006, 0.3343, 0.0522], ["Si", 0.6667, 0.6674, 0.0522], ["Si", 0.8322, 0.9988, 0.0529], ["Si", 0.6658, 0.1662, 0.0538], ["Si", 0.8321, 0.5007, 0.0545], ["Si", 0.9994, 0.8351, 0.0527], ["Si", 0.0003, 0.3323, 0.0545], ["C", 0.1667, 0.5, 0.0666], ["C", 0.3333, 0.8333, 0.0666], ["C", 0.1667, 1.0, 0.0666], ["C", 0.3333, 0.3333, 0.0666], ["C", 0.5, 0.6667, 0.0666], ["C", 0.5, 0.1667, 0.0666], ["C", 0.6667, 0.5, 0.0666], ["C", 0.8333, 0.8333, 0.0666], ["C", 0.6667, 1.0, 0.0666], ["C", 0.8333, 0.3333, 0.0666], ["C", 0.0, 0.6667, 0.0666], ["C", 0.0, 0.1667, 0.0666], ["Si", 0.1667, 0.5, 0.1067], ["Si", 0.3333, 0.8333, 0.1067], ["Si", 0.1667, 1.0, 0.1067], ["Si", 0.3333, 0.3333, 0.1067], ["Si", 0.5, 0.6667, 0.1067], ["Si", 0.5, 0.1667, 0.1067], ["Si", 0.6667, 0.5, 0.1067], ["Si", 0.8333, 0.8333, 0.1067], ["Si", 0.6667, 1.0, 0.1067], ["Si", 0.8333, 0.3333, 0.1067], ["Si", 0.0, 0.6667, 0.1067], ["Si", 0.0, 0.1667, 0.1067], ["C", 0.1667, 0.6667, 0.1201], ["C", 0.3333, 0.0, 0.1201], ["C", 0.1667, 0.1667, 0.1201], ["C", 0.3333, 0.5, 0.1201], ["C", 0.5, 0.8333, 0.1201], ["C", 0.5, 0.3333, 0.1201], ["C", 0.6667, 0.6667, 0.1201], ["C", 0.8333, 0.0, 0.1201], ["C", 0.6667, 0.1667, 0.1201], ["C", 0.8333, 0.5, 0.1201], ["C", 0.0, 0.8333, 0.1201], ["C", 0.0, 0.3333, 0.1201], ["Si", 0.1667, 0.6667, 0.1601], ["Si", 0.3333, 0.0, 0.1601], ["Si", 0.1667, 0.1667, 0.1601], ["Si", 0.3333, 0.5, 0.1601], ["Si", 0.5, 0.8333, 0.1601], ["Si", 0.5, 0.3333, 0.1601], ["Si", 0.6667, 0.6667, 0.1601], ["Si", 0.8333, 0.0, 0.1601], ["Si", 0.6667, 0.1667, 0.1601], ["Si", 0.8333, 0.5, 0.1601], ["Si", 0.0, 0.8333, 0.1601], ["Si", 0.0, 0.3333, 0.1601], ["C", 1.0, 0.5, 0.1733], ["C", 0.1667, 0.8333, 0.1733], ["C", 0.0, 0.0, 0.1733], ["C", 0.1667, 0.3333, 0.1733], ["C", 0.3333, 0.6667, 0.1733], ["C", 0.3333, 0.1667, 0.1733], ["C", 0.5, 0.5, 0.1733], ["C", 0.6667, 0.8333, 0.1733], ["C", 0.5, 1.0, 0.1733], ["C", 0.6667, 0.3333, 0.1733], ["C", 0.8333, 0.6667, 0.1733], ["C", 0.8333, 0.1667, 0.1733], ["Si", 1.0, 0.5, 0.2134], ["Si", 0.1667, 0.8333, 0.2134], ["Si", 0.0, 0.0, 0.2134], ["Si", 0.1667, 0.3333, 0.2134], ["Si", 0.3333, 0.6667, 0.2134], ["Si", 0.3333, 0.1667, 0.2134], ["Si", 0.5, 0.5, 0.2134], ["Si", 0.6667, 0.8333, 0.2134], ["Si", 0.5, 1.0, 0.2134], ["Si", 0.6667, 0.3333, 0.2134], ["Si", 0.8333, 0.6667, 0.2134], ["Si", 0.8333, 0.1667, 0.2134], ["C", 0.1667, 0.6667, 0.2268], ["C", 0.3333, 0.0, 0.2268], ["C", 0.1667, 0.1667, 0.2268], ["C", 0.3333, 0.5, 0.2268], ["C", 0.5, 0.8333, 0.2268], ["C", 0.5, 0.3333, 0.2268], ["C", 0.6667, 0.6667, 0.2268], ["C", 0.8333, 0.0, 0.2268], ["C", 0.6667, 0.1667, 0.2268], ["C", 0.8333, 0.5, 0.2268], ["C", 0.0, 0.8333, 0.2268], ["C", 0.0, 0.3333, 0.2268], ["H", 0.1667, 0.6667, 0.2494], ["H", 0.3333, 0.0, 0.2494], ["H", 0.1667, 0.1667, 0.2494], ["H", 0.3333, 0.5, 0.2494], ["H", 0.5, 0.8333, 0.2494], ["H", 0.5, 0.3333, 0.2494], ["H", 0.6667, 0.6667, 0.2494], ["H", 0.8333, 0.0, 0.2494], ["H", 0.6667, 0.1667, 0.2494], ["H", 0.8333, 0.5, 0.2494], ["H", 0.0, 0.8333, 0.2494], ["H", 0.0, 0.3333, 0.2494], ["N", 0.3497, 0.9691, 0.8596], ["Sr", 0.7238, 0.8101, 0.6374], ["N", 0.5068, 0.5013, 0.7512], ["N", 0.863, 0.0499, 0.9187], ["O", 0.3555, 0.1628, 0.6169], ["N", 0.1784, 0.7902, 0.8223], ["O", 0.5266, 0.1904, 0.7369], ["Sr", 0.934, 0.6004, 0.6511], ["N", 0.5714, 0.9006, 0.6089], ["N", 0.0063, 0.3657, 0.9172], ["N", 0.5905, 0.3633, 0.6939], ["O", 0.2641, 0.4131, 0.8183], ["O", 0.7224, 0.1963, 0.6868], ["O", 0.355, 0.1807, 0.9635], ["Sr", 0.4993, 0.3757, 0.6444], ["Ta", 0.2113, 0.4819, 0.8508], ["Ta", 0.5494, 0.0837, 0.8793], ["Ta", 0.6791, 0.9986, 0.9408], ["Sr", 0.5848, 0.6425, 0.8281], ["O", 0.487, 0.6493, 0.6884], ["O", 0.1572, 0.3357, 0.9657], ["N", 0.0154, 0.8269, 0.8801], ["Sr", 0.8245, 0.0328, 0.866], ["O", 0.9518, 0.9774, 0.615], ["O", 0.1573, 0.8183, 0.7321], ["Sr", 0.8532, 0.6737, 0.7398], ["O", 0.4848, 0.1898, 0.8995], ["Ta", 0.3952, 0.2337, 0.7099], ["O", 0.0453, 0.8192, 0.6772], ["O", 0.8388, 0.6493, 0.965], ["O", 0.8113, 0.6593, 0.6171], ["O", 0.9113, 0.3126, 0.7326], ["O", 0.3279, 0.3641, 0.6994], ["O", 0.0436, 0.2968, 0.8578], ["Ta", 0.0487, 0.4584, 0.7065], ["Sr", 0.5829, 0.0903, 0.6451], ["O", 0.4861, 0.2903, 0.8043], ["O", 0.589, 0.0019, 0.8411], ["Ta", 0.9782, 0.6294, 0.8147], ["N", 0.8032, 0.567, 0.8374], ["Sr", 0.0749, 0.3291, 0.7796], ["O", 0.6579, 0.0105, 0.7312], ["O", 0.9489, 0.7412, 0.7868], ["N", 0.4532, 0.9431, 0.7868], ["Sr", 0.7153, 0.2501, 0.8134], ["Ta", 0.0082, 0.3161, 0.6346], ["O", 0.0741, 0.086, 0.7988], ["Ta", 0.2163, 0.8539, 0.6952], ["Sr", 0.8999, 0.0937, 0.713], ["O", 0.8213, 0.8735, 0.8282], ["Sr", 0.0417, 0.5961, 0.9444], ["O", 0.8881, 0.5031, 0.7046], ["O", 0.7249, 0.923, 0.6806], ["N", 0.4609, 0.7442, 0.7383], ["N", 0.8454, 0.5139, 0.9014], ["Ta", 0.4011, 0.5449, 0.7247], ["N", 0.3032, 0.0684, 0.6874], ["O", 0.4942, 0.5546, 0.6164], ["Sr", 0.2042, 0.9526, 0.7743], ["O", 0.3013, 0.6627, 0.9646], ["Ta", 0.1667, 0.7859, 0.8713], ["O", 0.835, 0.1745, 0.966], ["O", 0.0096, 0.0395, 0.9649], ["Ta", 0.8763, 0.9487, 0.7911], ["Ta", 0.5157, 0.3361, 0.7658], ["O", 0.8342, 0.1692, 0.6161], ["N", 0.7492, 0.2391, 0.8686], ["O", 0.7066, 0.3392, 0.9665], ["O", 0.5343, 0.015, 0.9657], ["O", 0.6672, 0.3271, 0.6184], ["Sr", 0.8923, 0.839, 0.9338], ["N", 0.5606, 0.9569, 0.9068], ["O", 0.4944, 0.5119, 0.963], ["O", 0.6457, 0.7916, 0.7853], ["O", 0.8965, 0.9195, 0.7509], ["N", 0.1715, 0.3206, 0.6189], ["Ta", 0.5797, 0.9005, 0.7657], ["N", 0.0285, 0.4889, 0.6188], ["Sr", 0.3173, 0.62, 0.6473], ["Ta", 0.5496, 0.8556, 0.7013], ["O", 0.3166, 0.2035, 0.75], ["O", 0.6843, 0.6785, 0.8877], ["O", 0.16, 0.6411, 0.6856], ["O", 0.8041, 0.0796, 0.7859], ["O", 0.3323, 0.4887, 0.8786], ["Ta", 0.9953, 0.2148, 0.9407], ["N", 0.0756, 0.569, 0.8586], ["N", 0.0382, 0.3407, 0.6758], ["O", 0.1479, 0.8332, 0.965], ["O", 0.2202, 0.7527, 0.9066], ["N", 0.4155, 0.8804, 0.6806], ["Ta", 0.7111, 0.3078, 0.7149], ["O", 0.3768, 0.6924, 0.8359], ["N", 0.6627, 0.8387, 0.9603], ["O", 0.1598, 0.8236, 0.6176], ["Sr", 0.147, 0.0204, 0.6433], ["Ta", 0.3923, 0.8703, 0.8258], ["Sr", 0.339, 0.9899, 0.9353], ["O", 0.9636, 0.461, 0.7993], ["Sr", 0.2595, 0.1939, 0.8361], ["O", 0.199, 0.4743, 0.7338], ["Ta", 0.8314, 0.6461, 0.8754], ["Sr", 0.59, 0.3951, 0.9336], ["O", 0.7169, 0.4131, 0.7583], ["Ta", 0.9216, 0.4008, 0.8837], ["Sr", 0.4253, 0.6351, 0.9262]]}, "definitions": "The barrier for holes is the channel's valence edge less the insulator's, and that for electrons is the insulator's conduction edge less the channel's. By our own rule, the glass's valence edge passes over one filled level for every 20 anions, which in oxides usually puts it 0.2 to 0.7 eV under the highest, and with nitrogen can put it further. Its conduction edge passes over up to as many empty levels that are spread over fewer than ten atoms.", "run_times": ["r²SCAN and HSE06 on the channel's crystal (8 atoms): 8 s on 16 vCPUs (Intel Xeon).", "melt, quench and vibrations of the glass with PET-MAD, 6 runs (101 atoms): 1,736 to 1,939 s each on 4 vCPUs (AMD EPYC).", "r²SCAN relaxation of the glass in the DFT code, 6 runs (101 atoms): 140 to 644 s each on 16 vCPUs (AMD EPYC, Intel Xeon).", "levels of the glass in the DFT code, once with HSE06 and twice with dielectric-dependent PBE0, 6 runs (101 atoms): 223 to 635 s each on 16 vCPUs (AMD EPYC, Intel Xeon).", "melt and quench of the insulator on the channel with PET-MAD, 10 runs (274 atoms): 1,279 to 1,775 s each on 16 vCPUs (AMD EPYC).", "r²SCAN relaxation of the stack in the DFT code, 10 runs (370 atoms): 214 to 928 s each on 16 vCPUs (AMD EPYC, Intel Xeon)."]}